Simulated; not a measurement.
{"material": "amorphous SiO₂/largely crystalline HfO₂ with an oxide layer of 75% Sc and 25% Nb", "family": "dipole layers between amorphous silica and largely crystalline hafnia", "design": {"dopant": "Sc", "codopant": "Nb", "share": 25}, "added_cations_1e14_per_cm2": {"Nb": 1.81, "Sc": 5.44}, "method": "Learned potentials made this structure. NEP89 quenched the two films, and PET-MAD relaxed them, and then, with every mass set to 25 u, melted the middle of the stack at 5000 K, held it at 3200 K for 4.5 ps, cooled it to 1400 K in 9 ps and then to 100 K, and relaxed it. r²SCAN at 500 eV (PAW, Γ point, dipole correction) then relaxed it for up to 12 steps, towards 0.12 eV/Å. Atoms tagged 0 stayed where the potentials put them, and those tagged 2 moved as one body. The undoped stacks' and crystalline oxides' values were calculated beforehand in the DFT code, with the same PAW files. A threshold shift is the vacuum step of a blank, which is the same stack with a layer of HfO₂, less this stack's.", "check_against_measurements": "This method missed its check: for six elements, differences between mean shifts were 0.32 V off, where 0.25 was allowed and predicting no change gives 0.44. That supports a large change's direction, and not its size. The other quantities are unchecked. No measured shift was compared for Nb. Measured with Sc alone, in other stacks: −0.05 V for a whole film of its oxide, with fixed charge taken out (Adachi et al., ECS Transactions 11(4), 157, 2007).", "limits": "There is no silicon channel, gate metal or fixed charge, and the layer was put at the interface by hand. The potentials have no explicit long-range electrostatics. PET-MAD's energies favour large dipoles more than r²SCAN's do, so it probably exaggerates differences between layers. The slab's free faces can set its gap. The melt's height is fixed by an assumed volume for each oxide, which the added thickness mostly repeats.", "note": "This is one small glass. Its step scatters from glass to glass by 0.6 to 1.2 V, depending on the layer, so only the mean of many is a prediction. A state's shares are as the DFT code divides it among the atoms, and another division would give other shares.", "zero_of_the_shifts": "The blank only adds HfO₂ to HfO₂, which should shift nothing, yet its vacuum step lies 0.26 ± 0.05 V from that of the stack with no layer, for an unknown cause. So the zero of these shifts is unsure by about that much, and those from the blank were mostly more negative than the measured ones. This layer's mean shift is negative from the blank and positive from the stack with no layer, so the calculation doesn't show which way it moves a threshold.", "threshold_shift_of_all_cells_V": {"mean": -0.209, "standard_error": 0.058, "cells": 128, "mean_from_the_stack_with_no_layer": 0.055}, "r2SCAN": {"vacuum_step_hafnia_less_silica_eV": -1.736, "slab_gap_eV": 3.824, "highest_filled_state_shares": {"Si": 0.01, "O": 0.96, "Hf": 0.02, "Sc": 0.01, "Nb": 0.0}, "lowest_empty_state_shares": {"Si": 0.02, "O": 0.34, "Hf": 0.06, "Sc": 0.02, "Nb": 0.56}, "threshold_shift_V": -0.096, "largest_force_left_eV_per_angstrom": 0.084, "dopants": {"Nb": {"effective_coordination_number": 4.31, "oxygen_bond_angstrom": 1.888, "share_of_its_oxygens_on_Si": 0.44, "share_of_its_oxygens_on_Hf": 0.33}, "Sc": {"effective_coordination_number": 5.29, "oxygen_bond_angstrom": 2.103, "share_of_its_oxygens_on_Si": 0.38, "share_of_its_oxygens_on_Hf": 0.58}}, "Si_O_Si_bridges": 42, "oxygens_on_one_Si": 12, "O_O_bonds": 0}, "structure_from_the_learned_potentials": {"cell_angstrom": [10.5, 10.5, 29.0], "elements": "Si O O O O Si O Si O O O O O O O O Si O O O O Si Si O Si Si Si Si O O O O O O O O O Si O O O Si Si O O O Si O Si Si Si Si O O Si O O O O O O O Si Si O O Si Si O Si O O Hf O O O Hf O O Hf O Hf Hf Hf O O O Hf Hf Hf O O O O O O O O O O O Hf O Hf Hf O O O Hf Hf O Hf O Hf O O O O O Hf Hf O O O O O Hf O O O O Hf Hf O Hf O O O O O O O Hf Hf O O Sc Sc O Nb O O Sc O O O Sc Sc Sc O O O Nb O O O", "tags": "1111100110011010000000000111011101111111110010011001101101101011000000012121111111212112121212121221222211211111112122222122211122122111222212221111111111111111111111", "positions_angstrom": [[0.365, 9.889, 14.048], [5.468, 3.495, 10.647], [7.388, 9.953, 12.757], [0.764, 6.342, 19.636], [4.194, 0.134, 10.342], [8.188, 0.898, 6.806], [1.486, 5.811, 5.157], [2.947, 0.618, 11.205], [9.942, 5.719, 12.074], [5.612, 6.841, 7.154], [10.018, 4.666, 8.416], [7.99, 3.05, 9.786], [0.57, 2.464, 15.803], [2.063, 1.444, 7.777], [8.682, 9.238, 10.46], [3.98, 1.221, 5.828], [5.26, 0.381, 6.399], [0.76, 6.857, 7.472], [5.217, 0.581, 8.0], [10.128, 4.132, 5.91], [8.543, 2.496, 7.133], [6.962, 6.324, 7.952], [1.515, 7.2, 6.066], [6.756, 0.891, 5.994], [4.861, 9.972, 9.108], [0.511, 4.9, 11.141], [9.361, 2.303, 10.302], [6.995, 10.254, 14.317], [9.312, 0.175, 5.832], [2.8, 10.136, 12.444], [7.529, 4.737, 11.676], [1.922, 4.703, 11.841], [3.102, 7.544, 6.28], [1.578, 8.751, 14.351], [2.552, 6.134, 13.926], [0.79, 0.964, 13.762], [6.244, 9.367, 9.695], [1.664, 2.063, 14.617], [1.671, 0.439, 10.156], [10.164, 1.567, 9.095], [6.626, 5.409, 9.274], [4.827, 2.997, 12.075], [1.259, 4.335, 5.87], [4.125, 8.691, 8.415], [1.11, 5.742, 9.862], [7.865, 5.227, 7.087], [2.407, 1.551, 6.147], [7.701, 6.696, 13.263], [8.518, 5.344, 12.79], [0.943, 5.465, 8.294], [9.067, 4.085, 7.165], [7.73, 9.167, 9.134], [4.25, 4.301, 12.936], [0.387, 9.993, 7.696], [8.752, 10.108, 11.838], [10.11, 9.883, 15.463], [1.448, 0.438, 5.451], [8.97, 1.179, 11.429], [3.477, 2.096, 11.729], [7.754, 7.709, 8.385], [10.348, 3.432, 10.924], [8.077, 10.421, 8.151], [6.9, 4.17, 10.304], [2.703, 4.692, 13.213], [0.643, 8.482, 5.514], [5.111, 9.277, 6.075], [0.287, 9.986, 6.073], [4.492, 8.036, 6.958], [2.027, 2.975, 5.413], [0.948, 0.635, 8.697], [1.867, 4.512, 7.374], [3.359, 2.909, 16.651], [8.495, 9.735, 22.304], [5.451, 0.163, 14.652], [4.615, 9.728, 23.791], [6.112, 9.755, 20.041], [10.194, 0.945, 19.63], [1.966, 3.549, 14.089], [8.772, 9.758, 20.173], [10.036, 7.977, 19.725], [3.516, 6.226, 20.214], [4.946, 7.957, 19.77], [0.661, 0.973, 23.401], [2.442, 9.667, 18.152], [7.38, 0.986, 22.021], [3.534, 9.763, 20.087], [4.855, 8.064, 13.768], [5.912, 0.981, 23.415], [4.486, 1.175, 16.313], [3.252, 6.219, 22.31], [1.006, 4.381, 17.948], [1.806, 9.721, 23.829], [5.834, 5.908, 15.505], [4.615, 6.222, 23.792], [6.074, 6.203, 20.024], [1.807, 6.218, 23.829], [6.065, 2.682, 19.69], [7.06, 6.234, 23.843], [1.81, 2.72, 23.828], [8.777, 6.206, 20.2], [4.665, 4.478, 21.827], [0.663, 7.972, 23.406], [4.661, 0.976, 21.829], [0.662, 4.471, 23.405], [2.257, 2.712, 18.457], [1.052, 1.028, 18.026], [4.618, 2.73, 23.784], [6.274, 7.989, 18.18], [4.668, 4.51, 16.543], [2.384, 6.254, 18.414], [8.621, 4.342, 14.073], [4.954, 0.952, 19.726], [6.18, 4.622, 17.961], [10.141, 4.488, 19.653], [9.908, 0.985, 21.818], [3.518, 2.704, 20.151], [9.912, 7.98, 21.822], [4.665, 7.971, 21.832], [9.865, 9.735, 23.776], [5.912, 4.481, 23.417], [8.498, 6.234, 22.31], [0.174, 6.011, 15.449], [7.383, 7.983, 22.024], [7.061, 2.732, 23.837], [7.058, 9.732, 23.834], [5.717, 2.899, 15.841], [5.039, 4.464, 19.816], [3.537, 7.927, 18.369], [2.134, 0.971, 22.013], [9.866, 6.229, 23.783], [8.783, 2.78, 19.974], [8.496, 2.735, 22.306], [3.251, 9.722, 22.312], [8.774, 8.024, 18.205], [7.422, 9.65, 18.515], [0.782, 9.542, 19.499], [9.91, 4.483, 21.821], [2.138, 7.97, 22.02], [7.382, 4.488, 22.026], [2.134, 4.47, 22.015], [8.788, 0.8, 18.105], [9.868, 2.731, 23.778], [5.914, 7.978, 23.419], [3.25, 2.723, 22.307], [9.971, 9.514, 12.746], [3.434, 9.822, 16.349], [3.567, 9.717, 14.159], [9.586, 1.083, 16.238], [3.014, 5.951, 16.402], [6.344, 7.308, 14.428], [3.569, 0.997, 18.235], [1.406, 7.833, 17.208], [7.24, 2.838, 14.51], [6.029, 2.437, 12.987], [8.884, 4.724, 18.056], [7.959, 0.939, 14.844], [10.01, 4.231, 16.259], [7.489, 6.326, 18.568], [7.589, 2.893, 18.241], [3.641, 4.575, 18.381], [3.064, 1.256, 14.77], [8.505, 2.891, 16.373], [1.658, 7.016, 15.412], [6.083, 0.661, 17.809], [0.777, 2.73, 19.917], [7.188, 8.842, 15.188]]}, "structure_after_r2SCAN": {"cell_angstrom": [10.5, 10.5, 29.0], "elements": "Si O O O O Si O Si O O O O O O O O Si O O O O Si Si O Si Si Si Si O O O O O O O O O Si O O O Si Si O O O Si O Si Si Si Si O O Si O O O O O O O Si Si O O Si Si O Si O O Hf O O O Hf O O Hf O Hf Hf Hf O O O Hf Hf Hf O O O O O O O O O O O Hf O Hf Hf O O O Hf Hf O Hf O Hf O O O O O Hf Hf O O O O O Hf O O O O Hf Hf O Hf O O O O O O O Hf Hf O O Sc Sc O Nb O O Sc O O O Sc Sc Sc O O O Nb O O O", "tags": "1111100110011010000000000111011101111111110010011001101101101011000000012121111111212112121212121221222211211111112122222122211122122111222212221111111111111111111111", "positions_angstrom": [[0.313, 9.87, 14.045], [5.458, 3.598, 10.703], [7.362, 9.962, 12.686], [0.804, 6.385, 19.561], [4.18, 0.099, 10.354], [8.188, 0.898, 6.806], [1.486, 5.811, 5.157], [2.941, 0.636, 11.192], [10.034, 5.725, 12.086], [5.612, 6.841, 7.154], [10.018, 4.666, 8.416], [7.969, 3.05, 9.792], [0.609, 2.467, 15.86], [2.063, 1.444, 7.777], [8.695, 9.233, 10.435], [3.98, 1.221, 5.828], [5.26, 0.381, 6.399], [0.76, 6.857, 7.472], [5.217, 0.581, 8.0], [10.128, 4.132, 5.91], [8.543, 2.496, 7.133], [6.962, 6.324, 7.952], [1.515, 7.2, 6.066], [6.756, 0.891, 5.994], [4.861, 9.972, 9.108], [0.554, 4.888, 11.118], [9.357, 2.312, 10.287], [6.966, 10.308, 14.231], [9.312, 0.175, 5.832], [2.735, 10.186, 12.442], [7.602, 4.757, 11.673], [1.996, 4.629, 11.746], [3.102, 7.544, 6.28], [1.561, 8.782, 14.328], [2.44, 6.12, 13.85], [0.693, 0.969, 13.836], [6.246, 9.372, 9.694], [1.627, 2.078, 14.614], [1.666, 0.458, 10.151], [10.162, 1.576, 9.08], [6.645, 5.426, 9.285], [4.826, 3.012, 12.1], [1.259, 4.335, 5.87], [4.125, 8.691, 8.415], [1.118, 5.758, 9.851], [7.865, 5.227, 7.087], [2.407, 1.551, 6.147], [7.784, 6.763, 13.21], [8.589, 5.394, 12.774], [0.943, 5.465, 8.294], [9.067, 4.085, 7.165], [7.728, 9.166, 9.124], [4.205, 4.236, 13.059], [0.387, 9.993, 7.696], [8.748, 10.112, 11.8], [10.028, 9.82, 15.444], [1.448, 0.438, 5.451], [8.983, 1.184, 11.415], [3.504, 2.103, 11.703], [7.754, 7.709, 8.385], [10.342, 3.442, 10.91], [8.077, 10.421, 8.151], [6.915, 4.199, 10.325], [2.645, 4.664, 13.187], [0.643, 8.482, 5.514], [5.111, 9.277, 6.075], [0.287, 9.986, 6.073], [4.492, 8.036, 6.958], [2.027, 2.975, 5.413], [0.948, 0.635, 8.697], [1.867, 4.512, 7.374], [3.368, 2.991, 16.539], [8.539, 9.799, 22.202], [5.426, 0.216, 14.563], [4.658, 9.792, 23.688], [6.159, 9.827, 19.94], [10.246, 0.98, 19.538], [1.798, 3.561, 14.018], [8.813, 9.813, 20.072], [10.075, 8.02, 19.622], [3.562, 6.275, 20.115], [5.0, 8.023, 19.669], [0.705, 1.038, 23.299], [2.482, 9.731, 18.089], [7.424, 1.05, 21.919], [3.581, 9.846, 19.988], [4.871, 8.09, 13.695], [5.956, 1.045, 23.312], [4.501, 1.266, 16.217], [3.296, 6.283, 22.208], [1.033, 4.446, 17.858], [1.85, 9.785, 23.726], [5.898, 5.97, 15.425], [4.659, 6.287, 23.69], [6.12, 6.273, 19.916], [1.851, 6.282, 23.727], [6.098, 2.755, 19.605], [7.104, 6.299, 23.74], [1.854, 2.784, 23.726], [8.81, 6.262, 20.091], [4.709, 4.543, 21.724], [0.707, 8.036, 23.303], [4.705, 1.04, 21.727], [0.706, 4.535, 23.302], [2.286, 2.769, 18.362], [1.148, 1.039, 18.002], [4.662, 2.795, 23.681], [6.307, 8.063, 18.076], [4.697, 4.583, 16.441], [2.417, 6.314, 18.332], [8.68, 4.4, 14.06], [5.005, 1.023, 19.626], [6.212, 4.681, 17.862], [10.169, 4.546, 19.555], [9.952, 1.05, 21.715], [3.551, 2.771, 20.05], [9.956, 8.044, 21.719], [4.709, 8.035, 21.73], [9.909, 9.799, 23.673], [5.955, 4.545, 23.314], [8.542, 6.299, 22.208], [0.124, 6.088, 15.443], [7.427, 8.047, 21.922], [7.105, 2.796, 23.734], [7.101, 9.796, 23.732], [5.743, 2.956, 15.772], [5.07, 4.543, 19.71], [3.58, 7.986, 18.291], [2.178, 1.035, 21.911], [9.91, 6.293, 23.681], [8.81, 2.838, 19.877], [8.54, 2.8, 22.204], [3.295, 9.786, 22.209], [8.807, 8.079, 18.109], [7.463, 9.713, 18.416], [0.829, 9.574, 19.438], [9.953, 4.547, 21.718], [2.182, 8.034, 21.918], [7.426, 4.552, 21.924], [2.178, 4.535, 21.913], [8.858, 0.844, 18.004], [9.912, 2.795, 23.675], [5.958, 8.042, 23.317], [3.294, 2.787, 22.204], [9.951, 9.513, 12.721], [3.433, 9.884, 16.267], [3.569, 9.739, 14.118], [9.564, 1.106, 16.11], [3.042, 6.029, 16.305], [6.385, 7.371, 14.338], [3.636, 1.078, 18.127], [1.415, 7.872, 17.164], [7.277, 2.914, 14.46], [6.06, 2.445, 12.956], [8.909, 4.764, 17.957], [7.944, 0.988, 14.741], [10.032, 4.272, 16.202], [7.524, 6.386, 18.445], [7.61, 2.94, 18.154], [3.675, 4.638, 18.274], [3.05, 1.313, 14.696], [8.518, 2.917, 16.284], [1.631, 7.052, 15.359], [6.15, 0.747, 17.71], [0.805, 2.793, 19.813], [7.168, 8.914, 15.129]]}, "run_times": ["melt and quench of 2 cells with the learned potential PET-MAD, 64 runs (166 atoms): 2,977 to 4,756 s each on 4 vCPUs (AMD EPYC, Intel Xeon).", "r²SCAN relaxation, 128 runs (166 atoms): 106 to 1,069 s each on 16 vCPUs (AMD EPYC, Intel Xeon).", "HSE06 single point, 4 runs (166 atoms): 467 to 502 s each on 16 vCPUs (AMD EPYC)."]}